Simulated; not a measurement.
{"formula": "MoS2", "space_group": "P-6m2", "property": "Seebeck coefficient against doping and temperature", "of": {"carriers": "electrons"}, "method": {"name": "Boltzmann equation at a constant relaxation time, on r²SCAN's bands with spin–orbit coupling and without rVV10", "program": "The DFT code and BoltzTraP2 26.3.1", "known_error": "In our only tests with gaps over 1 eV in r²SCAN, on three oxides and TiCoSb, whose gaps reach 2.2 eV, it fell short of all 14 measured coefficients, typically by a third."}, "notes": ["BoltzTraP2 interpolated the bands from 142 k-points that symmetry leaves distinct, and misses further points near the edges by about 1 meV.", "Each mass is that of one parabolic band with as many electrons and the same conductivity or Seebeck coefficient.", "The values without an axis are for grains of all orientations side by side.", "While one sign of carrier conducts, the coefficient depends on how the relaxation time changes with energy, and not on its length. The second set of values has scattering in proportion to the density of states, which in doped crystals missed measurements by more, nearly always falling short, and sometimes had the wrong sign.", "Doping only moves the Fermi level in the static crystal's bands, which is crude at 10²¹ per cm³. Phonon drag and polarons are left out, and whether the crystal can be so doped or so heated isn't calculated.", "The remaining notes are on the crystal's structure and ground state.", "The gap in r²SCAN+rVV10 is typically 20 to 30% too narrow, by our tests."], "caution": "Some of these results are doubtful; see the notes after them.", "structure": {"cell": {"a": 3.171, "c": 6.81}, "sites": [["Mo", "1a", 0, 0, 0], ["S", "2h", "1/3", "2/3", 0.2285]], "relaxed_in": "r²SCAN+rVV10", "starting_structure": "a calculated one from the Alexandria database"}, "values": {"net_doping_per_cm3": [1e+18, 1e+19, 1e+20, 1e+21], "seebeck_coefficient_microvolt_per_K": {"300 K": [-620, -422, -228, -81], "600 K": [-714, -516, -320, -145], "900 K": [-763, -571, -374, -187]}, "seebeck_coefficient_with_scattering_by_density_of_states_microvolt_per_K": {"300 K": [-578, -380, -186, -38], "600 K": [-655, -457, -261, -86], "900 K": [-678, -507, -310, -124]}, "seebeck_coefficient_by_axis_microvolt_per_K": {"a": {"300 K": [-615, -417, -223, -75], "600 K": [-704, -506, -310, -134], "900 K": [-753, -559, -362, -176]}, "c": {"300 K": [-789, -590, -377, -139], "600 K": [-822, -624, -422, -210], "900 K": [-828, -649, -450, -245]}}, "conductivity_over_relaxation_time_1e18_per_ohm_m_s": {"300 K": [0.039, 0.39, 3.8, 33], "600 K": [0.034, 0.34, 3.4, 31], "900 K": [0.03, 0.3, 2.9, 27]}, "conductivity_over_relaxation_time_by_axis_1e18_per_ohm_m_s": {"a": {"300 K": [0.057, 0.56, 5.5, 45], "600 K": [0.047, 0.47, 4.6, 40], "900 K": [0.039, 0.39, 3.8, 34]}, "c": {"300 K": [0.0032, 0.033, 0.4, 11], "600 K": [0.0085, 0.086, 0.9, 12], "900 K": [0.012, 0.11, 1.2, 13]}}, "undoped_seebeck_coefficient_microvolt_per_K": {"900 K": -109}, "undoped_seebeck_coefficient_with_scattering_by_density_of_states_microvolt_per_K": {"900 K": 501}, "undoped_seebeck_coefficient_by_axis_microvolt_per_K": {"a": {"900 K": -280}, "c": {"900 K": 371}}, "undoped_conductivity_over_relaxation_time_1e18_per_ohm_m_s": {"900 K": 0.0033}, "undoped_conductivity_over_relaxation_time_by_axis_1e18_per_ohm_m_s": {"a": {"900 K": 0.0037}, "c": {"900 K": 0.0026}}, "undoped_carriers_of_each_sign_per_cm3": {"900 K": 5.9e+16}, "fermi_level_above_the_conduction_band_bottom_eV": {"300 K": [-0.13, -0.07, 0.0, 0.12], "600 K": [-0.31, -0.19, -0.06, 0.09], "900 K": [-0.51, -0.34, -0.15, 0.05]}, "conductivity_mass_in_electron_masses": {"300 K": [0.73, 0.73, 0.74, 0.84], "600 K": [0.82, 0.82, 0.83, 0.92], "900 K": [0.95, 0.95, 0.96, 1.0]}, "seebeck_mass_in_electron_masses": {"300 K": [2.7, 2.7, 2.6, 2.8], "600 K": [2.8, 2.8, 2.8, 2.9], "900 K": [2.8, 2.8, 2.8, 2.9]}, "highest_power_factor_over_relaxation_time_1e10_W_per_m_K2_s": {"300 K": 24, "600 K": 64, "900 K": 94}, "doping_at_that_power_factor_per_cm3": {"300 K": 3e+20, "600 K": 1e+21, "900 K": 1e+21}, "seebeck_coefficient_at_that_power_factor_microvolt_per_K": {"300 K": -137, "600 K": -145, "900 K": -187}, "gap_of_these_bands_eV": 1.34}, "ground_state": {"method": "r²SCAN+rVV10", "program": "dft", "energy_above_hull_meV_per_atom": 25, "magnetic_order": "none"}, "notes_on_the_results": {"notes": ["The bands have a gap of 1.34 eV, against a gap of 1.34 eV without spin–orbit coupling.", "Within 0.3 eV of their bottom, the conduction bands have minima at K (2 valleys), at a point near k = (0.17, 0.17, 0) (6 valleys, in one spin–orbit branch, 0.04 eV higher) and at a point near k = (0.17, 0.17, 0) (6 valleys, in one spin–orbit branch, 0.10 eV higher). Here k is in the reciprocal axes of the conventional cell. Valleys with a barrier of under 15 meV between them count as one. Where the coupling parts the spins, a valley that is named for a point may lie beside it.", "At 900 K and light doping, the undoped crystal's own electrons and holes shrink the second set's values, which then hang on the gap.", "The undoped values hang on the gap, and the coefficient above all on the assumption that electrons and holes have the same relaxation time. At 900 K the two sets disagree even in its sign, so the bands alone don't settle it. At 900 K they hold only for a perfect crystal, since a real one's defects can outnumber so few carriers. At 300 and 600 K the gap is too wide for the sums to give them.", "The highest power factor is sought among the dopings of 10¹⁷ to 10²¹ per cm³ that give the coefficient the carriers' own sign, and leave the Fermi level within 0.5 eV of the gap. At 600 and 900 K it is still rising at one of those limits.", "The remaining notes are on the crystal's structure and ground state.", "The crystal lies 25 meV per atom above another structure of this formula, a measured one (COD 1531960) in space group P6_3/mmc."]}, "run_times": {"this_property": ["r²SCAN single point, 2 runs (3 atoms): 6 s (196 k-points) and 8 s (864 k-points) on 4 vCPUs (AMD EPYC).", "r²SCAN single point with band energies, 2 runs (3 atoms, 196 k-points): 6 s (bands at 9 k-points) and 9 s (bands at 105 k-points) on 4 vCPUs (AMD EPYC).", "r²SCAN+SOC single point with band energies, 3 runs (3 atoms, 196 k-points): from 8 s (bands at 9 k-points) to 16 s (bands at 93 k-points) on 4 vCPUs (Intel Xeon), summing to 40 s.", "BoltzTraP2, band interpolation and Boltzmann transport (3 atoms, 10 bands, 142 irreducible k-points): 13 s on 4 vCPUs (AMD EPYC).", "BoltzTraP2, band interpolation and search for valleys (3 atoms, 10 bands, 142 irreducible k-points): 6 s on 4 vCPUs (AMD EPYC).", "Together these used 5.9 vCPU-minutes."]}}